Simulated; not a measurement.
{"film": "amorphous In–Ga–Zn oxide (In:Ga:Zn = 5:1:6)", "defect": "none", "method": "Plane-wave PAW DFT in VASP 6.6.1, with the potentials In_d, Ga_d_GW, Zn, O and H, at 450 eV, in a periodic amorphous cell of about 72 metal atoms, made self-consistent at the one k-point (¼, ¼, ¼). Each run begins with a rough one in PBEsol, which in a charged cell gives a BRMIX warning, as it starts from neutral atoms. Every run is a single point at a structure that r²SCAN relaxed in our DFT code, in a cell that a learned potential had quenched. r²SCAN and LAK are meta-GGAs, and HSE06 is a screened hybrid. A shift is a core electron's binding energy, as XPS sees it, less its element's mean in the perfect cell. An initial-state shift has no hole, and is that of the depth of r²SCAN's 1s level, for the metals too. A shift with the hole comes from the cost in total energy of taking an electron from one atom's O 1s, In 3d, Ga 2p or Zn 2p shell and out of the cell, while the valence electrons relax, without spin, and the atoms and the other core electrons are held. That cost less the 1s level's depth is set against its mean over eight O, or two atoms of that metal, drawn at random from the perfect cell, and the difference is added to the initial-state shift. So a cell's drawn atoms of one element have the same mean shift in every method, and the methods' agreement on the metals is partly by construction. The crystals were relaxed in r²SCAN in VASP, and then run likewise. In, Ga and Zn count as bonded to O within 2.65, 2.35 and 2.5 Å, and to H within 2.45, 2.2 and 2.25, and H to O within 1.3.", "film's_making": "The film is modelled by 7 cubic, periodic and stoichiometric cells of 162 atoms, with no surface and no hydrogen of their own. A learned potential cooled each from a melt, at 10 K/ps from 1,900 to 700 K, at no pressure. 1 more of this film's cells was dropped for beginning to crystallise. r²SCAN relaxed the cells to zero pressure, though a cube keeps a shear stress of about 1 GPa, and aged them: it put a vacancy (neutral, and +2) or a proton at each O, or a hydride beside each metal atom, relaxed, undid that and relaxed again, and kept any form that was over 0.04 eV lower with no O–O or metal–metal bond. A wider search can still find lower ones. A sputtered or ALD film isn't made so, and its structure may differ.", "known_errors": "An initial-state shift can have the wrong sign beside a defect: in our first 450 or so defects, r²SCAN's hole added 0.4 to 1.0 eV at a hydroxyl, and took 0.3 to 1.0 eV from a metal with trapped electrons, 0.2 ± 0.1 from a hydride's metal and 0.1 ± 0.2 from an O beside a vacancy. Beside a charged defect that was alone, with no free carriers, the shifts would be roughly 0.2 eV higher for each positive charge and lower for each negative one, which can be 100% of them, and that isn't added. The few drawn atoms leave the zero of the shifts with a hole unsure by about 0.04 eV, or 8% of a shift of 0.5 eV. In five defects' cells, a cutoff of 600 eV or four k-points moved r²SCAN's shifts by at most 0.01 eV, or 2% of their mean size. Between gases, such shifts were within about 5% of those of PySCF with all electrons, though each metal had only two or three gases. No larger cell was tried, and no second code has repeated a film.", "lab_check": "Against hydroxyls' measured O 1s shifts in eight crystalline hydroxides and oxyhydroxides, r²SCAN's were 14% (0.16 eV) off on average, mostly too small, which passes our bar of 25%. LAK's and HSE06's were 12% off. In amorphous InGaZnO₄, ZnGa₂O₄ and ZnAl₂O₄, seven separations of O 1s from a metal's line, less the same in that metal's own oxide, were 92% (0.23 eV) off in r²SCAN, which misses that bar, though the sources themselves scatter by 0.1 to 0.3 eV. The shifts of metal–metal bonds in GaSe and InSe had the right sign and were 33% too small, but are too few for a test. No shift at a vacancy or a hydride was checked.", "series": "XPS shifts: perfect cells of amorphous In–Ga–Zn oxide (In:Ga:Zn = 5:1:6)", "cell": {"name": "cell 7", "atoms": "In30 Ga6 Zn36 O90", "side_Å": 12.73, "film's_density_g/cm³": 6.14}, "atoms": [{"line": "In 3d of atom 10", "neighbours": "O at 2.03, 2.12, 2.12, 2.25, 2.35 and 2.52 Å; nearest metal In at 3.09 Å", "initial-state_shift_in_r²SCAN_eV": 0.15, "shift_with_the_hole_eV": {"r²SCAN": 0.14, "LAK": 0.15, "HSE06": 0.14}}, {"line": "In 3d of atom 13", "neighbours": "O at 2.08, 2.13, 2.15, 2.25, 2.25 and 2.35 Å; nearest metal Zn at 2.99 Å", "initial-state_shift_in_r²SCAN_eV": -0.05, "shift_with_the_hole_eV": {"r²SCAN": -0.04, "LAK": -0.05, "HSE06": -0.04}}, {"line": "Ga 2p of atom 32", "neighbours": "O at 1.82, 1.86, 1.87 and 1.91 Å; nearest metal In at 3.00 Å", "initial-state_shift_in_r²SCAN_eV": 0.22, "shift_with_the_hole_eV": {"r²SCAN": 0.2, "LAK": 0.21, "HSE06": 0.22}}, {"line": "Ga 2p of atom 34", "neighbours": "O at 1.82, 1.85, 1.86 and 1.87 Å; nearest metal Zn at 2.94 Å", "initial-state_shift_in_r²SCAN_eV": -0.09, "shift_with_the_hole_eV": {"r²SCAN": -0.08, "LAK": -0.08, "HSE06": -0.09}}, {"line": "Zn 2p of atom 66", "neighbours": "O at 1.91, 1.93, 2.09 and 2.12 Å; nearest metal Zn at 2.80 Å", "initial-state_shift_in_r²SCAN_eV": 0.6, "shift_with_the_hole_eV": {"r²SCAN": 0.57, "LAK": 0.59, "HSE06": 0.58}}, {"line": "Zn 2p of atom 67", "neighbours": "O at 1.93, 1.94, 1.96 and 1.98 Å; nearest metal Zn at 2.81 Å", "initial-state_shift_in_r²SCAN_eV": -0.12, "shift_with_the_hole_eV": {"r²SCAN": -0.09, "LAK": -0.11, "HSE06": -0.1}}, {"line": "O 1s of atom 74", "neighbours_(and_how_many_O_each_metal_has)": "Zn at 2.01 Å (5 O), Zn at 2.02 Å (4 O), Zn at 2.12 Å (4 O), In at 2.21 Å (5 O)", "initial-state_shift_in_r²SCAN_eV": -0.08, "shift_with_the_hole_eV": {"r²SCAN": -0.18, "LAK": -0.2, "HSE06": -0.19}}, {"line": "O 1s of atom 119", "neighbours_(and_how_many_O_each_metal_has)": "Ga at 1.87 Å (4 O), In at 2.13 Å (6 O), In at 2.35 Å (6 O), In at 2.43 Å (5 O)", "initial-state_shift_in_r²SCAN_eV": 0.07, "shift_with_the_hole_eV": {"r²SCAN": 0.15, "LAK": 0.18, "HSE06": 0.18}}, {"line": "O 1s of atom 124", "neighbours_(and_how_many_O_each_metal_has)": "In at 2.08 Å (5 O), In at 2.21 Å (5 O), Zn at 2.22 Å (6 O), In at 2.40 Å (5 O)", "initial-state_shift_in_r²SCAN_eV": 0.02, "shift_with_the_hole_eV": {"r²SCAN": -0.18, "LAK": -0.16, "HSE06": -0.16}}, {"line": "O 1s of atom 125", "neighbours_(and_how_many_O_each_metal_has)": "Zn at 1.90 Å (4 O), In at 2.13 Å (6 O), In at 2.17 Å (6 O), In at 2.40 Å (6 O)", "initial-state_shift_in_r²SCAN_eV": -0.25, "shift_with_the_hole_eV": {"r²SCAN": -0.18, "LAK": -0.17, "HSE06": -0.19}}, {"line": "O 1s of atom 129", "neighbours_(and_how_many_O_each_metal_has)": "Zn at 1.94 Å (4 O), Zn at 2.08 Å (5 O), In at 2.12 Å (6 O)", "initial-state_shift_in_r²SCAN_eV": -0.41, "shift_with_the_hole_eV": {"r²SCAN": -0.52, "LAK": -0.54, "HSE06": -0.55}}, {"line": "O 1s of atom 151", "neighbours_(and_how_many_O_each_metal_has)": "Zn at 1.98 Å (5 O), Zn at 2.03 Å (4 O), In at 2.18 Å (6 O), In at 2.25 Å (6 O)", "initial-state_shift_in_r²SCAN_eV": -0.02, "shift_with_the_hole_eV": {"r²SCAN": -0.05, "LAK": -0.07, "HSE06": -0.06}}, {"line": "O 1s of atom 152", "neighbours_(and_how_many_O_each_metal_has)": "Zn at 2.01 Å (4 O), Zn at 2.03 Å (4 O), In at 2.04 Å (5 O), In at 2.18 Å (6 O)", "initial-state_shift_in_r²SCAN_eV": 0.08, "shift_with_the_hole_eV": {"r²SCAN": 0.15, "LAK": 0.12, "HSE06": 0.17}}, {"line": "O 1s of atom 159", "neighbours_(and_how_many_O_each_metal_has)": "Ga at 1.85 Å (4 O), Zn at 1.94 Å (4 O), In at 2.14 Å (6 O)", "initial-state_shift_in_r²SCAN_eV": -0.1, "shift_with_the_hole_eV": {"r²SCAN": 0.12, "LAK": 0.14, "HSE06": 0.12}}], "initial-state_shifts_of_all_its_atoms_in_r²SCAN_eV": {"In": {"atoms": 30, "standard_deviation": 0.28, "least": -0.53, "most": 0.54, "mean_by_neighbours,_where_three_or_more_have_them": {"the 15 with 5 O": 0.11, "the 13 with 6 O": -0.2}}, "Ga": {"atoms": 6, "standard_deviation": 0.34, "least": -0.64, "most": 0.36, "mean_by_neighbours,_where_three_or_more_have_them": {"the 6 with 4 O": 0.0}}, "Zn": {"atoms": 36, "standard_deviation": 0.26, "least": -0.68, "most": 0.6, "mean_by_neighbours,_where_three_or_more_have_them": {"the 27 with 4 O": 0.07, "the 8 with 5 O": -0.19}}, "O": {"atoms": 90, "standard_deviation": 0.32, "least": -0.66, "most": 0.75, "mean_by_neighbours,_where_three_or_more_have_them": {"the 3 with GaZn3": 0.52, "the 3 with In2Ga": 0.02, "the 4 with In2GaZn": 0.1, "the 8 with In2Zn": -0.21, "the 19 with In2Zn2": -0.07, "the 4 with In3Ga": 0.33, "the 17 with In3Zn": -0.01, "the 3 with InGaZn": -0.27, "the 3 with InGaZn2": 0.23, "the 16 with InZn3": 0.04}}}, "mean_binding_energy_of_O_1s_less_a_metal_line's,_less_the_same_in_its_crystalline_oxide_eV": {"In 3d, against In₂O₃": {"r²SCAN": -0.08, "LAK": -0.1, "HSE06": -0.11}, "Ga 2p, against β-Ga₂O₃": {"r²SCAN": -0.41, "LAK": -0.4, "HSE06": -0.42}, "Zn 2p, against ZnO": {"r²SCAN": -0.46, "LAK": -0.45, "HSE06": -0.43}}, "mean_seconds_for_one_hole_on_16_vCPUs,_with_the_last_two_starting_from_r²SCAN's_orbitals": {"the start in PBEsol": 246, "r²SCAN": 395, "LAK": 469, "HSE06": 2546}, "run_times": ["r²SCAN ground state, with core levels and field gradients, in VASP (162 atoms): 623 s on 16 vCPUs (Intel Xeon).", "single points with a core hole in r²SCAN, then LAK, then HSE06, in VASP, 14 runs (162 atoms): 2,563 to 4,765 s each on 16 vCPUs (AMD EPYC, Intel Xeon).", "LAK ground state, with core levels and field gradients, in VASP (162 atoms): 744 s on 16 vCPUs (AMD EPYC).", "HSE06 ground state, with core levels and field gradients, in VASP (162 atoms): 2,351 s on 16 vCPUs (Intel Xeon)."]}